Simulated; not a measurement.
{"formula": "Nd3CuGeS7", "space_group": "P6_3", "property": "electronic permittivity and Born charges", "method": {"name": "HSE06 perturbation theory, with the ions held, on the structure from r²SCAN", "program": "our DFT code", "known_error": "In our tests of HSE06 on 19 crystals without moments, the electronic permittivity was typically 2% from the measured one, and at worst 35% too low, but no tested crystal had 4f in the core."}, "notes": ["The indices and the reflectance, at normal incidence, hold well below the gap and above the vibrations, and the polarisability is by Clausius and Mossotti's relation. A single permittivity is a mean over directions, and the single index and the reflectance follow from the mean electronic permittivity. The principal indices are listed lowest first, and the birefringence is their spread.", "Tensors have x along a and y in the plane of a and b, and a Born tensor is that of the atom at its site's listed position, with a row for each direction of the field. An element's sites are numbered in the structure's order.", "The structure's stability wasn't tested in HSE06.", "The remaining notes are on the crystal's structure and ground state.", "Nd is calculated as trivalent, with its 4f electrons held in the core, so their moment and levels are left out. Its PAW file is pslibrary's, regenerated with an added f projector that was set by agreement with VASP.", "r²SCAN puts Cu's and Ag's filled d levels too high, so such a compound's gap is typically 0.6 to 1.1 eV too narrow, and can close."], "caution": "Some of these results are doubtful; see the notes after them.", "values": {"electronic_permittivity": 6.57, "refractive_index": 2.56, "principal_refractive_indices": [2.53, 2.58, 2.58], "birefringence": 0.05, "reflectance_below_the_gap": 0.192, "electronic_polarisability_Å3_per_formula_unit": 40.9, "electronic_permittivity_tensor": [[6.66, 0, 0], [0, 6.66, 0], [0, 0, 6.4]], "born_charges_e": [{"site": "Nd", "mean": 4.1, "tensor": [[3.51, -0.2, -0.35], [-0.09, 5.02, -0.53], [-0.2, -0.05, 3.76]]}, {"site": "Cu", "mean": 0.32, "tensor": [[0.25, -0.02, 0], [0.02, 0.25, 0], [0, 0, 0.45]]}, {"site": "Ge", "mean": 2.91, "tensor": [[2.73, 0.21, 0], [-0.21, 2.73, 0], [0, 0, 3.27]]}, {"site": "S1", "mean": -2.11, "tensor": [[-1.91, -0.06, 0], [0.06, -1.91, 0], [0, 0, -2.49]]}, {"site": "S2", "mean": -2.33, "tensor": [[-2.86, -0.15, -0.06], [-0.29, -1.64, 0.11], [0.01, 0.11, -2.5]]}, {"site": "S3", "mean": -2.14, "tensor": [[-2.56, 0.16, -0.12], [0.28, -2.18, 0.2], [-0.21, 0.14, -1.68]]}]}, "structure": {"cell": {"a": 10.191, "c": 5.857}, "sites": [["Nd", "6c", 0.1276, 0.3567, 0], ["Cu", "2a", 0, 0, 0.4686], ["Ge", "2b", "1/3", "2/3", 0.5832], ["S", "2b", "1/3", "2/3", 0.2106], ["S", "6c", 0.0905, 0.2514, 0.4795], ["S", "6c", 0.1051, 0.5838, 0.7354]], "relaxed_in": "r²SCAN", "starting_structure": "a calculated one from the Materials Project"}, "ground_state": {"method": "r²SCAN", "program": "our DFT code", "energy_above_hull_meV_per_atom": 0, "magnetic_order_without_4f_moments": "none"}, "notes_on_the_results": {"notes": ["The field's k-mesh was a little too coarse. So HSE06's response is corrected by two thirds of the change that r²SCAN shows from that mesh to a converged one, since HSE06's electronic permittivity changed by about that share in our tests. Uncorrected, the mean electronic permittivity is 6.45."]}, "run_times": {"this_property": ["Our DFT code, HSE06 single point (24 atoms, 12 k-points): 2.7 min on 16 vCPUs (Intel Xeon).", "Our DFT code, HSE06 DFPT permittivity and Born charges with their ground state (24 atoms, 12 k-points): 12 min on 32 vCPUs (Intel Xeon).", "Our DFT code, r²SCAN DFPT permittivity and Born charges with their ground state, 2 runs (24 atoms): 2.9 min (12 k-points) and 11 min (45 k-points, 288-point k-mesh for the field's response in a reduced basis) on 16 vCPUs (Intel Xeon).", "Together these used 11 vCPU-hours."]}}